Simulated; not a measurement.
{"material": "TaNiB2", "space_group": "Pnma (62)", "method": "Plane-wave PAW DFT in our DFT code, on a perfect, fully ordered crystal, which may really be disordered, or stable only at another pressure or temperature. The main method, r²SCAN, relaxed it at 0 K within its space group, and searched its primitive cell for a lower electronic or magnetic state. Its Fermi surface is in r²SCAN, PBEsol, LAK (the meta-GGA of Lebeda, Aschebrock and Kümmel), HSE06 and r²SCAN with spin–orbit coupling, all from that structure and any moments, with no further search. Spin–orbit coupling is left out unless it's named. The interpolated bands were cut into sheets at a row of energies, for a thermal mean at 295 K, and Chambers's formula was summed over the electrons' semiclassical orbits on them, without magnetic breakdown. Except in any section on phonons, the scattering isn't calculated. Every state is assumed to have either the same mean free path λ or the same relaxation time, whose size then cancels from the weak-field Hall coefficient.", "definitions": "The Hall tensor R is that of E = (R B) × J, and is negative for electrons. Its mean is a third of its trace. The Hall density is 1/|eR|, from that mean, and counts the carriers only for a single round pocket. ρλ is the resistivity times an equal path, and its mean is that of the mean conductivity. The Hall mobility is the size of the mean R over the mean resistivity, so in an anisotropic metal it mixes directions. It's left out where the anisotropy is extreme, or puts it above the mobility for every choice of axes. The ballistic conductance is per area of the named plane. x lies along a, y in the plane of a and b, and z at right angles to both.", "tests": "Our tests, as shares of a Hall tensor's largest component (or of 0.5e-10 m³/C, if that is more), for assumed scattering: in the main method, finer meshes and sheets moved about 4,000 metals' tensors at 0 K by a median 0.3%, about one in 100 by over 10%, and the worst by 56%. Our own sum over the triangles stands in for the orbits where the usual sheets failed, where ρλ differs over tenfold between directions, or where the tensors at 0 and 295 K lie very far apart. In PBEsol, VASP with BoltzTraP2 repeated 131 cells of up to 8 atoms within a median 2.5% for equal paths and 5% for equal times, though a tenth were over about 20% off, and the worst 73%. The finer settings moved the mean transverse magnetoresistance at 100 T nm by a median 0.3% of itself and up to 20%, where it's over 0.001%. HSE06's k-mesh is twice as coarse as the others', and neither it nor the phonons' meshes were tested.", "lab_check": "Our Hall coefficients missed their lab check, which was fixed beforehand for equal paths. In 15 nonmagnetic compounds at room temperature, two of them silicides and none an aluminide, the main method's differed from the measured ones by a median 59%, with one sign wrong, and 5 of 14 elements' signs were wrong too. For equal times the compounds' differed by 57%, with no sign wrong. With the phonons' own scattering they differed by 39%, with no sign wrong, in the 14 that gave a value. Most of the measurements are of films or were read off figures, and three doubtful ones were left out. Other studies of three of our worst misses, which we looked for only afterwards, differ from those used by up to tenfold and lie nearer to ours, so these figures may overstate our errors up to twofold.", "doubts": ["Some of these results are doubtful; see the notes after them."], "with_the_phonons'_scattering": "Its phonons weren't calculated, so its stability is unchecked too.", "Hall_coefficient_at_295_K_for_assumed_scattering_1e-10_m3_C": {"r²SCAN": {"equal_mean_free_paths": {"field along a": 1.36, "field along b": 9.75, "field along c": 0.839, "mean": 3.98}, "equal_relaxation_times": {"field along a": -1.42, "field along b": 7.91, "field along c": 0.304, "mean": 2.26}}, "PBEsol": {"equal_mean_free_paths": {"field along a": -3.71, "field along b": 8.3, "field along c": 0.865, "mean": 1.82}, "equal_relaxation_times": {"field along a": -5.27, "field along b": 7.07, "field along c": 0.347, "mean": 0.715}}, "LAK": {"equal_mean_free_paths": {"field along a": 4.45, "field along b": 11.1, "field along c": 0.662, "mean": 5.42}, "equal_relaxation_times": {"field along a": 0.954, "field along b": 8.66, "field along c": 0.095, "mean": 3.24}}, "HSE06": {"equal_mean_free_paths": {"field along a": 8.98, "field along b": 11.8, "field along c": 0.524, "mean": 7.11}, "equal_relaxation_times": {"field along a": 3.56, "field along b": 9.0, "field along c": 0.332, "mean": 4.3}}, "r²SCAN with spin–orbit coupling": {"equal_mean_free_paths": {"field along a": 2.0, "field along b": 9.22, "field along c": 0.04, "mean": 3.75}, "equal_relaxation_times": {"field along a": 0.529, "field along b": 8.83, "field along c": -0.553, "mean": 2.94}}}, "its_mean_for_equal_paths": {"sign": "All 5 methods with a value have it positive, though they share that assumption.", "range_across_methods_1e-10_m3_C": 5.29, "as_percent_of_their_mean_size": 120.0}, "from_that_mean": {"r²SCAN": {"sign": "as of holes", "Hall_density_1e22_per_cm3": 1.57, "Hall_density_per_atom": 0.148, "Hall_mobility_for_each_nm_of_path_cm2_V_s": 1.78}, "PBEsol": {"sign": "as of holes", "Hall_density_1e22_per_cm3": 3.43, "Hall_density_per_atom": 0.325, "Hall_mobility_for_each_nm_of_path_cm2_V_s": 0.808}, "LAK": {"sign": "as of holes", "Hall_density_1e22_per_cm3": 1.15, "Hall_density_per_atom": 0.109, "Hall_mobility_for_each_nm_of_path_cm2_V_s": 2.45}, "HSE06": {"sign": "as of holes", "Hall_density_1e22_per_cm3": 0.878, "Hall_density_per_atom": 0.0831, "Hall_mobility_for_each_nm_of_path_cm2_V_s": 3.29}, "r²SCAN with spin–orbit coupling": {"sign": "as of holes", "Hall_density_1e22_per_cm3": 1.66, "Hall_density_per_atom": 0.157, "Hall_mobility_for_each_nm_of_path_cm2_V_s": 1.61}}, "by_band_in_r²SCAN_for_equal_paths": {"about": "The bands near the Fermi level, upwards in energy, but for those with next to no part. Two that a screw axis sticks together on a face of the zone count as one.", "bands": [{"percent_of_the_conductivity": 56.0, "part_of_the_mean_Hall_coefficient_1e-10_m3_C": 10.1}, {"percent_of_the_conductivity": 44.0, "part_of_the_mean_Hall_coefficient_1e-10_m3_C": -6.15}]}, "magnetoresistance": {"about": "The rise of the resistivity in a field, in % and to no finer than 0.001, for equal paths. It depends only on the field times the path. A mean is over fields and currents along x, y and z. These values have no lab check.", "transverse_mean": {"r²SCAN": {"100 T nm": 1.9, "1000 T nm": 37.0}, "PBEsol": {"100 T nm": 1.9, "1000 T nm": 39.0}, "LAK": {"100 T nm": 1.8, "1000 T nm": 36.0}, "HSE06": {"100 T nm": 1.8, "1000 T nm": 37.0}, "r²SCAN with spin–orbit coupling": {"100 T nm": 2.5, "1000 T nm": 53.0}}, "longitudinal_mean": {"r²SCAN": {"100 T nm": 0.68, "1000 T nm": 14.0}, "PBEsol": {"100 T nm": 0.68, "1000 T nm": 14.0}, "LAK": {"100 T nm": 0.68, "1000 T nm": 14.0}, "HSE06": {"100 T nm": 0.71, "1000 T nm": 15.0}, "r²SCAN with spin–orbit coupling": {"100 T nm": 0.47, "1000 T nm": 8.8}}, "in_r²SCAN_at_100_T_nm": {"field along x": {"current along x": 0.38, "current along y": 1.9, "current along z": 3.7}, "field along y": {"current along x": 0.58, "current along y": 0.72, "current along z": 2.2}, "field along z": {"current along x": 0.98, "current along y": 2.1, "current along z": 0.94}}}, "Fermi_surface": {"r²SCAN": {"rho_lambda_1e-16_ohm_m2": {"along a": 14.9, "along b": 20.9, "along c": 52.4, "mean": 22.4}, "mean_speed_1e5_m_s": 4.36, "ballistic_conductance_1e15_S_m2": {"(001)": 0.19, "(100)": 0.441, "(010)": 0.365, "(110)": 0.357, "(101)": 0.376, "(011)": 0.348, "(111)": 0.345}}, "PBEsol": {"rho_lambda_1e-16_ohm_m2": {"along a": 15.2, "along b": 20.7, "along c": 52.2, "mean": 22.5}, "mean_speed_1e5_m_s": 4.19, "ballistic_conductance_1e15_S_m2": {"(001)": 0.19, "(100)": 0.434, "(010)": 0.367, "(110)": 0.358, "(101)": 0.371, "(011)": 0.35, "(111)": 0.345}}, "LAK": {"rho_lambda_1e-16_ohm_m2": {"along a": 14.6, "along b": 20.9, "along c": 51.4, "mean": 22.1}, "mean_speed_1e5_m_s": 4.41, "ballistic_conductance_1e15_S_m2": {"(001)": 0.193, "(100)": 0.449, "(010)": 0.368, "(110)": 0.36, "(101)": 0.384, "(011)": 0.351, "(111)": 0.348}}, "HSE06": {"rho_lambda_1e-16_ohm_m2": {"along a": 14.8, "along b": 20.2, "along c": 46.6, "mean": 21.6}, "mean_speed_1e5_m_s": 5.3, "ballistic_conductance_1e15_S_m2": {"(001)": 0.206, "(100)": 0.45, "(010)": 0.38, "(110)": 0.368, "(101)": 0.387, "(011)": 0.363, "(111)": 0.356}}, "r²SCAN with spin–orbit coupling": {"rho_lambda_1e-16_ohm_m2": {"along a": 15.1, "along b": 23.1, "along c": 52.2, "mean": 23.3}, "mean_speed_1e5_m_s": 4.21, "ballistic_conductance_1e15_S_m2": {"(001)": 0.186, "(100)": 0.428, "(010)": 0.335, "(110)": 0.337, "(101)": 0.366, "(011)": 0.321, "(111)": 0.326}}}, "at_0_K": {"Hall_coefficient_1e-10_m3_C": {"r²SCAN": {"equal_mean_free_paths": {"field along a": 2.46, "field along b": 10.3, "field along c": 1.23, "mean": 4.67}, "equal_relaxation_times": {"field along a": -1.03, "field along b": 8.18, "field along c": 0.432, "mean": 2.53}}}, "largest_change_of_a_component_with_finer_meshes_and_sheets_in_r²SCAN": {"equal_mean_free_paths": {"1e-10_m3_C": 0.006, "percent_of_the_largest_component": 0.1}, "equal_relaxation_times": {"1e-10_m3_C": 0.01, "percent_of_the_largest_component": 0.1}}}, "copper_calculated_likewise": {"Hall_coefficient_at_295_K_1e-10_m3_C": {"with_the_phonons'_scattering": {"r²SCAN": -0.399, "PBEsol": -0.389, "RPBE": -0.477}, "equal_mean_free_paths": {"r²SCAN": -0.357, "PBEsol": -0.358, "LAK": -0.35, "HSE06": -0.375}, "equal_relaxation_times": {"r²SCAN": -0.452, "PBEsol": -0.453, "LAK": -0.444, "HSE06": -0.472}}, "transverse_magnetoresistance_at_100_T_nm_percent": {"r²SCAN": 0.027, "PBEsol": 0.027, "LAK": 0.027, "HSE06": 0.028}}, "structure_in_r²SCAN": {"conventional_cell": {"lengths_A": [5.9922, 3.1079, 8.1315], "angles_deg": [90.0, 90.0, 90.0]}, "primitive_vectors_A": [[5.9922, 0.0, 0.0], [0.0, 3.1079, 0.0], [0.0, 0.0, 8.1315]], "fractional_sites": [["Ta", 0.1332, 0.25, 0.1327], ["Ta", 0.3668, 0.75, 0.6327], ["Ta", 0.8668, 0.75, 0.8673], ["Ta", 0.6332, 0.25, 0.3673], ["Ni", 0.0003, 0.25, 0.6158], ["Ni", 0.4997, 0.75, 0.1158], ["Ni", 0.9997, 0.75, 0.3842], ["Ni", 0.5003, 0.25, 0.8842], ["B", 0.1714, 0.25, 0.8318], ["B", 0.3286, 0.75, 0.3318], ["B", 0.8286, 0.75, 0.1682], ["B", 0.6714, 0.25, 0.6682], ["B", 0.2411, 0.25, 0.4244], ["B", 0.2589, 0.75, 0.9244], ["B", 0.7589, 0.75, 0.5756], ["B", 0.7411, 0.25, 0.0756]]}, "notes_on_the_results": {"doubts": ["In HSE06 the program warned of a possible lower state, with a gap or unpaired spins, though true metals can get that warning too. None was searched for.", "For a field along at least one axis, the Hall coefficient's sign depends on the scattering.", "In r²SCAN its bands' parts of the mean Hall coefficient for equal paths nearly cancel, so unequal scattering could change even its sign.", "In r²SCAN its ρλ differs 3.5-fold between directions, so a polycrystal's Hall coefficient can lie far from this mean."]}, "run_times": ["r²SCAN relaxation of the crystal, with a search for lower electronic states, in our DFT code (16 atoms): 161 s on 32 vCPUs (AMD EPYC).", "r²SCAN Fermi sheets at 295 K, with their orbits in a magnetic field, in our DFT code (16 atoms): 511 s on 16 vCPUs (Intel Xeon).", "r²SCAN Fermi sheets at 0 K, with their orbits in a magnetic field, in our DFT code, 2 runs (16 atoms): 33 to 64 s each on 16 vCPUs (AMD EPYC).", "PBEsol Fermi sheets at 295 K, with their orbits in a magnetic field, in our DFT code (16 atoms): 167 s on 16 vCPUs (Intel Xeon).", "LAK Fermi sheets at 295 K, with their orbits in a magnetic field, in our DFT code (16 atoms): 108 s on 16 vCPUs (AMD EPYC).", "HSE06 Fermi sheets at 295 K, with their orbits in a magnetic field, in our DFT code (16 atoms): 163 s on 16 vCPUs (AMD EPYC).", "r²SCAN with spin–orbit coupling Fermi sheets at 295 K, with their orbits in a magnetic field, in our DFT code (16 atoms): 988 s on 16 vCPUs (Intel Xeon)."]}